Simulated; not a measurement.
{"formula": "GaTeF", "space_group": "Pm", "property": "point defect", "of": {"defect": "N on Te's site", "site": ["Te", "1a", 0.8468, 0, 0.3501]}, "method": {"name": "r²SCAN+rVV10 supercell at one k-point, searched from several starting structures in PBEsol, corrected for its size, and set against HSE06's band edges", "program": "VASP 6.6.1, with our DFT code for the band edges and the permittivity, and pydefect 0.10.1 for the correction", "known_error": "Twenty-four acceptors' levels were 0.26 eV from measured ones on average, and mostly too deep; formation energies were 0.5 eV off for Schottky and Frenkel pairs, nearly all in halides, and a like calculation of neutral oxygen vacancies was 0.8 eV off."}, "notes": ["Only the nearest neighbours are listed, so longer bonds may be left out.", "The remaining notes are on the crystal's structure and ground state.", "The gap in r²SCAN+rVV10 is typically 20 to 30% too narrow, by our tests.", "With spin–orbit coupling a gap in r²SCAN+rVV10 is usually too narrow, so it needn't be nearer the real one than the gap without."], "caution": "Some of these results are doubtful; see the notes after them.", "structure": {"cell": {"a": 5.238, "b": 4.129, "c": 6.545, "beta": 105.33}, "sites": [["Ga", "1a", 0, 0, 0], ["Ga", "1b", 0.1374, 0.5, 0.5249], ["Te", "1a", 0.8468, 0, 0.3501], ["Te", "1b", 0.2873, 0.5, 0.9383], ["F", "1a", 0.6996, 0, 0.7894], ["F", "1b", 0.4294, 0.5, 0.433]], "relaxed_in": "r²SCAN+rVV10", "starting_structure": "a calculated one from the Alexandria database"}, "values": {"stable_charges": null, "transition_levels": null, "formation_energy_with_fermi_level_at_valence_band_top_eV": null, "formation_energy_with_fermi_level_in_mid_gap_eV": null}, "ground_state": {"method": "r²SCAN+rVV10", "program": "our DFT code", "energy_above_hull_meV_per_atom": 112, "magnetic_order": "none"}, "notes_on_the_results": {"notes": ["Charges from +1 to −1 were calculated, in a supercell of 48 atoms whose images lie 10.5 Å apart. There, at one mean-value k-point, away from Γ, VASP relaxed nine defect structures with PBEsol, and then, with r²SCAN+rVV10, the best at each charge that the defect held. A relaxation stops, often at its first step in the second functional, once it is predicted to gain under 4 meV more in the first or 8 meV in the second, and that gain is counted. One that runs out of steps may have up to 50 meV left. The size correction (after Kumagai and Oba) uses a static permittivity of 6.1 to 15.0 by axis. Of two sites it is on the one that is lowest at a charge of −1, by 0.17 eV in PBEsol. Its other charges were started only there, and on another site its levels may differ.", "The band edges are HSE06's, by our DFT code, 2.9 eV apart. Aligned by the mean electrostatic potential, HSE06's valence-band top lies 0.23 eV below r²SCAN+rVV10's, and its conduction-band bottom 0.24 eV above r²SCAN+rVV10's, whose gap is 2.41 eV with the supercell's settings. These values leave out spin–orbit coupling, which narrows the ground state's gap by 0.24 eV. Unless it is said below, a deep level stays put while those edges move, so its depth changes by that edge's shift.", "The defect's levels aren't settled, since at a charge of +1 the whole cell rearranged. Started from the same rearrangement, the perfect supercell gains nothing that matters in PBEsol, so the rearrangement is the defect's own, and reaches too far for this cell.", "The study goes on without counting those runs of the defect, so none of the numbers below is settled. That leaves no calculated state at a charge of +1, though one there may be stable. It may lie far lower, so any formation energy below may be far too high, and any charge beyond those that were calculated is a guess. As the Fermi level rises through the gap, the defect's charge goes from 0 to −1. (0/−1) lies 0.67 eV above the valence-band top and 2.21 eV below the conduction-band bottom: its hole traps itself on a single N (one with 3 Ga neighbours). That comes from the closed shell's own orbital, counted from the band edge, which avoids the self-interaction that spreads such a carrier. This level moves with that edge, so HSE06's shift is no part of its depth.", "At a charge of −1, it has 3 Ga at 1.89 Å, where Te had 3 Ga at 2.63 Å and 3 F at 3.16 Å (of which 3 F are now 3.84 to 3.93 Å away), and lies 1.0 Å off the site. At a charge of 0 the defect has the trapped hole. 73% of its orbital is on one N. The N's 3 bonds to Ga, of 1.89 Å, lengthen by 0.09 Å.", "Formation energy, not settled: 2.05 eV with the Fermi level in mid-gap (2.81 eV at the valence-band top and 0.61 eV at the conduction-band bottom), under the conditions of growth that favour the defect most, with chemical potentials, counted from the elements at 0 K, of −1.03 eV for N and −0.19 eV for Te, in equilibrium with N₂ gas at 1000 K and 1 bar, solid Ga₂Te₃ from the Materials Project and solid Ga₇Te₁₀ from the Materials Project. These energies put the crystal 112 meV per atom above its competing phases of other formulas, so it is taken as level with them, which narrows the chemical potentials' range or fixes them.", "At a charge of 0 the defect can capture an electron from the conduction-band bottom, which frees 2.21 eV. Its luminescence isn't settled, since its levels aren't, so these numbers are only for information. The atoms then move, by 3.0 amu^½ Å in mass-weighted distance, and give 0.68 eV to phonons, so the emission peaks at 1.53 eV. Of that relaxation, 0.17 eV is the correction for the cell's size, mostly for the ions' polarisation beyond it. The motion and its forces are only those within the cell. By the forces that set off that motion, the phonons' mean energy is 33 meV, and so the Huang–Rhys factor is 21. That makes the band 0.35 eV wide at half its height in the cold, and 0.47 eV at 300 K. The two states' parabolas cross 0.86 eV up, which is the classical barrier to capture without light. Any error in HSE06's gap passes into these energies.", "At a charge of +1 at least one starting structure didn't settle, or rearranged the whole cell, and is left out.", "These further numbers aren't settled. A state at a charge of +1 isn't counted, since the whole cell rearranged. If it is counted, then by r²SCAN+rVV10's own states, at +1, 0 and −1, without the trapped one, (+1/−1) lies 0.35 eV above the valence-band top.", "The remaining notes are on the crystal's structure and ground state.", "The crystal's relaxation moved far from the starting structure."]}, "run_times": {"this_property": ["Our DFT code, r²SCAN single point, 2 runs (6 atoms): 7 s (72 k-points) and 14 s (280 k-points) on 4 vCPUs (AMD EPYC).", "Our DFT code, r²SCAN single point with band energies, 5 runs (6 atoms): from 7 s (72 k-points, bands at 10 k-points) to 14 s (150 k-points, bands at 4 k-points) on 4 vCPUs, summing to 47 s.", "Our DFT code, HSE06 single point with band energies (6 atoms, 72 k-points, bands at 3 k-points): 42 s on 16 vCPUs (AMD EPYC).", "Our DFT code, r²SCAN DFPT Γ-point phonons, permittivity and Born charges with their ground state (6 atoms, 120 k-points, further k-points of its own for the field's response): 24 s on 16 vCPUs (AMD EPYC).", "pydefect, finite-size charge corrections, 13 runs: 1 to 4 s each on 4 vCPUs, summing to 30 s.", "Its runs, timed or not, include those on the perfect crystal, and any on an element, but not those behind its hull of competing phases."]}}